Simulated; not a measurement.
{"subject": "A step of wet etching: the Sn–O bond of Sn(OH)₃–OSn(OH)₃, attacked in water by Cl⁻, with 3 further water molecules", "context": "The cluster is a free molecule that stands for one site of SnO₂, with no lattice to hold it. A metal starts with at most four neighbours here, fewer than it has in many solids, and so may react far more easily than its film. Its levels include its uptake of water, which is taken to be fast, so they aren't like for like with a nonmetal's. It can take up only the case's own few waters, which it shares with any second metal, so it may still have too few. The etchant is met in chloride baths. Clusters and etchants are crossed systematically, so this needn't be a workable etch, and one step's rate isn't a film's etch rate.", "cluster_smiles": "[OH][Sn]([OH])([OH])[O:2][Sn:1]([OH])([OH])[OH]", "etchant_smiles": "[Cl-:3]", "numbered_atoms": "1 is the centre, 2 leaves it, and 3 or an atom like it attacks. Protons on N, O, S and halogens are free to move, so the names are of the starting forms.", "total_charge": -1, "method": {"search": "A learned potential (OrbMol-v2), with a correction for the solvent that we fitted to DFT, searched at random for the complexes, intermediates and saddles, with protons passing directly or by way of the other molecules. It kept only paths on which the named etchant breaks the named bond, though a water may bind the centre too, and which leave the cluster's other bonds whole. So an attack by another of the molecules, on another bond or on a capping group may be faster. It also left out structures with a further bridge to a metal, which can be much lower. Most of that search ran on a quicker network that we taught to copy the potential, which then refined the lowest. A second search tried more of the waters on each metal, and other ways of sharing them and their protons, at the minima and saddles of the likelier paths, and a third did so again at those that then seemed to decide the barrier. DFT converged those that seemed clearly lower, and ωB97M-V chose among them. B3LYP-D4 binds each of a metal's ligands about 10 kJ/mol more weakly than ωB97M-V. That, and its liking for H₃O⁺, were then allowed for in choosing those forms, the paths and the side wells. All structures are closed shells, so no path by way of radicals, or of the solid's own electrons and holes, was searched.", "structures_and_vibrations": "B3LYP-D4 in PySCF, in a C-PCM continuum of water with SMD's radii (but at least 2 Å for metals), then converged the lowest candidates, followed each saddle downhill to both its ends by relaxations in short steps, and gave the vibrations, by differences of its forces. Its basis is def2-SVP on H to F, and def2-TZVP on heavier atoms without the main groups' f functions, with diffuse functions on N, chalcogens and halogens. Every structure, vibration and energy here is from DFT or beyond. ", "energies": "Final energies are single points by PySCF, in the def2-TZVPD basis with density fitting, in SMD's continuum of water at 25 °C, with SMD18's radii for Br and I and at least 2 Å for each metal. Elements past Kr have def2's scalar-relativistic core potentials, and there is no other relativity, no spin–orbit coupling and no counterpoise correction. The second continuum is C-PCM, with 1.2 times the van der Waals radii (1.32 Å for H, and at least 2.4 Å for metals) and no surface tensions. The values in a vacuum are on the same structures. There most ions with two or more negative charges don't bind their last electrons, which only the basis holds in. CCSD(T) is a composite estimate of its basis limit in a vacuum, with ωB97M-V's solvation energy added: Hartree–Fock in quadruple zeta, MP2's correlation extrapolated from triple and quadruple zeta (both by PySCF), and Psi4's DLPNO-CCSD(T) less its local MP2 in triple zeta, with its normal cut-offs, but for a tight one on pairs and looser ones on triples. The bases are jun-cc-pV(n+d)Z for H, B to F and Al to Cl, cc-pwCVnZ for the d block, and aug-cc-pwCVnZ less its highest diffuse shell for the heavier p block, with core potentials from Cu on. The d block's outer cores and the heavier p block's d shells are correlated, and other cores are frozen. On 14 small reactions of ours, the local approximation was 0.014 eV (0.6% of their mean size) from canonical CCSD(T) on average, and at most 0.04 eV (3%), and bound every complex a little too weakly.", "charges_and_bond_orders": "Charges, Wiberg's bond orders (both in intrinsic atomic orbitals) and frontier levels are ωB97M-V's in SMD. Atoms are numbered by their lines in that point's own structure, and angles are in degrees.", "free_energies": "A free energy adds to each method's energy the zero-point and thermal terms of a rigid rotor and harmonic oscillator, with Grimme's free-rotor entropy for soft modes, at 1 mol/L. Each state is the lowest arrangement that was found for it, with no symmetry number or entropy of conformers, so values are for one bond. Changes of conformer and of hydrogen bonds, the moves of protons away from an intermediate's centre or within the reactants' and products' complexes, and a metal's uptake of water are all taken to be fast.", "barriers_and_rates": "The barrier is the largest rise in free energy along the path, from the separate reactants, their complex, or any intermediate that is reached before that rise's top. B3LYP-D4, with estimated thermal terms, judges which minima off the path are so reached. But where such a minimum seemed deep enough to raise the barrier, and its way in lay within about 30 kJ/mol of that top, ωB97M-V at 25 °C settles it for all methods. Every method's barrier is along the path that is lowest by ωB97M-V, which needn't be its own lowest. Rates are Eyring's, with no tunnelling or recrossing. The continuum is that of pure water at 25 °C at every temperature, which is a rough stand-in for a hot or concentrated bath, and its own entropy is counted in the energy. Bringing molecules together costs a gas's entropy here, so a barrier from the separate reactants probably grows too fast with temperature, by roughly 15 kJ/mol in 100 K, and these rates give no reliable activation energy."}, "known_errors": "These calculations missed their check against measurements, in every method. On 31 measured rates of molecules in water, ωB97M-V's barriers are 13 kJ/mol (17%) off on average, which is over a hundredfold in rate. It orders 49 of 53 clearly different pairs of molecules' rates rightly, but its differences are about as far off as the measured ones are large. Against 19 etch rates of Si, Ge and their compounds, each taken as one site's barrier, it's 27 kJ/mol (30%) off, and orders only 16 of 21 clear pairs rightly, so it doesn't predict selectivities. Its 22 activation energies are 30 kJ/mol (51%) too low on average. No molecule tested an oxidation, fluoride's attack on Si, or any bond of Si or Ge but Si–O, and nothing tested HfO₂, ZrO₂, a low-k film or any III–V compound but AlN. For metals, ωB97M-V's barriers are 15 kJ/mol (29%) too low on average for eight exchanges on dissolved Al and Ga. Against nine etch rates of metals' oxides they are 44 (54%) too low, and order only 8 of 14 clear pairs rightly. In our own tests, three new searches in place of the one, with an earlier and less thorough way of following them up, moved 102 barriers by 4 kJ/mol (6%) on average, 13 of them by over 10, and by at most 26. Converging and vibrating the structures again in a triple-zeta basis on every atom moved 21 smaller cases' barriers by 1.2 kJ/mol (1.4%) on average, and by at most 4. The forces leave out the grid's response. Adding it, on a finer grid, moved 34 structures' free energies by 0.3 kJ/mol on average (0.4% of a typical barrier), and by at most 3.", "separate_reactants": {"about": "The zero of every level is the cluster alone at 1 mol/L, and the etchant together with its waters at 1 mol/L, each in the continuum. Its metal has taken up no more water there, so the other levels include any that it then binds. The etchant's waters are arranged as in a further search, for forms with fewer hydrogen bonds, whose softer vibrations lower the free energy. ", "cluster": {"centre": "Sn6", "centre's_charge": 2.04, "centre's_neighbours": [{"atoms": "Sn6–O5", "group": "O(Sn), which leaves", "length_ang": 1.967, "bond_order": 0.71, "charge": -1.03, "hydrogen_bonds_accepted": 0}, {"atoms": "Sn6–O7", "group": "OH", "length_ang": 1.975, "bond_order": 0.72, "charge": -0.91, "hydrogen_bonds_accepted": 0, "angle_from_the_leaving_atom": 105}, {"atoms": "Sn6–O8", "group": "OH", "length_ang": 1.995, "bond_order": 0.66, "charge": -0.9, "hydrogen_bonds_accepted": 1, "angle_from_the_leaving_atom": 103}, {"atoms": "Sn6–O9", "group": "OH", "length_ang": 1.979, "bond_order": 0.71, "charge": -0.91, "hydrogen_bonds_accepted": 0, "angle_from_the_leaving_atom": 114}], "highest_filled_eV": -11.376, "lowest_empty_eV": -0.592}, "etchant_with_its_waters": {"molecules": "Cl⁻ + 3 H₂O", "highest_filled_eV": -9.739, "imaginary_modes_counted_as_real_per_cm": ["16i"]}}, "mechanism": "binding first: the metal takes a new group, beside its waters or in place of one, and the bond breaks afterwards", "lowest_path_found": [{"point": "the reactants' complex", "molecules": "Sn₂H₁₂O₁₀ + Cl⁻", "free_energy_at_25_C_kJ_per_mol": {"ωB97M-V": -71.6, "PBE0-D3(BJ)": -59.5, "r²SCAN-D4": -84.3, "LC-ωPBE-D3(BJ)": -65.3, "ωB97M-V in C-PCM": -91.6}, "energy_without_thermal_terms_by_ωB97M-V_kJ_per_mol": -163.9, "centre": "Sn6", "centre's_charge": 2.0, "centre's_neighbours": [{"atoms": "Sn6–O5", "group": "OH(Sn), which leaves", "length_ang": 2.139, "bond_order": 0.4, "charge": -0.86, "hydrogen_bonds_accepted": 0}, {"atoms": "Sn6–O7", "group": "OH", "length_ang": 2.019, "bond_order": 0.59, "charge": -0.88, "hydrogen_bonds_accepted": 1, "angle_from_the_leaving_atom": 85}, {"atoms": "Sn6–O8", "group": "OH", "length_ang": 2.033, "bond_order": 0.61, "charge": -0.96, "hydrogen_bonds_accepted": 0, "angle_from_the_leaving_atom": 176}, {"atoms": "Sn6–O9", "group": "OH", "length_ang": 2.0, "bond_order": 0.67, "charge": -0.93, "hydrogen_bonds_accepted": 0, "angle_from_the_leaving_atom": 85}, {"atoms": "Sn6–O12", "group": "OH", "length_ang": 2.021, "bond_order": 0.59, "charge": -0.88, "hydrogen_bonds_accepted": 1, "angle_from_the_leaving_atom": 83}]}, {"point": "saddle 1", "what": "Between the two ends of its descents, Sn6–Cl10 forms.", "unstable_mode_per_cm": "64i", "that_mode_mostly_changes": ["Sn6–Cl10"], "free_energy_at_25_C_kJ_per_mol": {"ωB97M-V": -49.4, "PBE0-D3(BJ)": -34.3, "r²SCAN-D4": -62.6, "LC-ωPBE-D3(BJ)": -40.4, "ωB97M-V in C-PCM": -71.3}, "energy_without_thermal_terms_by_ωB97M-V_kJ_per_mol": -142.9, "centre": "Sn6", "centre's_charge": 1.94, "centre's_neighbours": [{"atoms": "Sn6–O5", "group": "OH(Sn), which leaves", "length_ang": 2.144, "bond_order": 0.4, "charge": -0.86, "hydrogen_bonds_accepted": 0}, {"atoms": "Sn6–O7", "group": "OH", "length_ang": 2.006, "bond_order": 0.66, "charge": -0.95, "hydrogen_bonds_accepted": 0, "angle_from_the_leaving_atom": 90}, {"atoms": "Sn6–O8", "group": "OH", "length_ang": 2.033, "bond_order": 0.56, "charge": -0.88, "hydrogen_bonds_accepted": 1, "angle_from_the_leaving_atom": 84}, {"atoms": "Sn6–O9", "group": "OH", "length_ang": 2.034, "bond_order": 0.61, "charge": -0.96, "hydrogen_bonds_accepted": 0, "angle_from_the_leaving_atom": 172}, {"atoms": "Sn6–Cl10", "group": "Cl", "length_ang": 3.378, "bond_order": 0.11, "charge": -0.79, "hydrogen_bonds_accepted": 2, "angle_from_the_leaving_atom": 62}, {"atoms": "Sn6–O12", "group": "OH", "length_ang": 2.029, "bond_order": 0.56, "charge": -0.88, "hydrogen_bonds_accepted": 1, "angle_from_the_leaving_atom": 86}]}, {"point": "intermediate 1", "what": "an intermediate with the bond whole, and a new group other than water on the metal", "molecules": "Sn₂H₁₂O₁₀Cl⁻", "free_energy_at_25_C_kJ_per_mol": {"ωB97M-V": -101.3, "PBE0-D3(BJ)": -84.6, "r²SCAN-D4": -115.9, "LC-ωPBE-D3(BJ)": -94.7, "ωB97M-V in C-PCM": -117.0}, "energy_without_thermal_terms_by_ωB97M-V_kJ_per_mol": -188.3, "centre": "Sn6", "centre's_charge": 1.83, "centre's_neighbours": [{"atoms": "Sn6–O5", "group": "OH(Sn), which leaves", "length_ang": 2.146, "bond_order": 0.4, "charge": -0.86, "hydrogen_bonds_accepted": 0}, {"atoms": "Sn6–O7", "group": "OH", "length_ang": 2.035, "bond_order": 0.59, "charge": -0.97, "hydrogen_bonds_accepted": 0, "angle_from_the_leaving_atom": 174}, {"atoms": "Sn6–O8", "group": "OH", "length_ang": 2.063, "bond_order": 0.51, "charge": -0.89, "hydrogen_bonds_accepted": 1, "angle_from_the_leaving_atom": 88}, {"atoms": "Sn6–O9", "group": "OH", "length_ang": 2.037, "bond_order": 0.59, "charge": -0.96, "hydrogen_bonds_accepted": 0, "angle_from_the_leaving_atom": 89}, {"atoms": "Sn6–Cl10", "group": "Cl", "length_ang": 2.474, "bond_order": 0.6, "charge": -0.55, "hydrogen_bonds_accepted": 0, "angle_from_the_leaving_atom": 89}, {"atoms": "Sn6–O12", "group": "OH₂", "length_ang": 2.204, "bond_order": 0.33, "charge": -0.75, "hydrogen_bonds_accepted": 0, "angle_from_the_leaving_atom": 84}]}, {"point": "saddle 2", "what": "Between the two ends of its descents, Sn6–O5 breaks.", "unstable_mode_per_cm": "47i", "that_mode_mostly_changes": ["O5–Sn6"], "free_energy_at_25_C_kJ_per_mol": {"ωB97M-V": -55.1, "PBE0-D3(BJ)": -43.5, "r²SCAN-D4": -69.6, "LC-ωPBE-D3(BJ)": -48.2, "ωB97M-V in C-PCM": -75.6}, "energy_without_thermal_terms_by_ωB97M-V_kJ_per_mol": -143.5, "centre": "Sn6", "centre's_charge": 1.85, "centre's_neighbours": [{"atoms": "Sn6–O5", "group": "OH(Sn), which leaves", "length_ang": 3.213, "bond_order": 0.04, "charge": -0.91, "hydrogen_bonds_accepted": 1}, {"atoms": "Sn6–O7", "group": "OH", "length_ang": 2.035, "bond_order": 0.57, "charge": -0.88, "hydrogen_bonds_accepted": 1, "angle_from_the_leaving_atom": 75}, {"atoms": "Sn6–O8", "group": "OH", "length_ang": 2.006, "bond_order": 0.65, "charge": -0.94, "hydrogen_bonds_accepted": 0, "angle_from_the_leaving_atom": 167}, {"atoms": "Sn6–O9", "group": "OH", "length_ang": 1.999, "bond_order": 0.66, "charge": -0.96, "hydrogen_bonds_accepted": 0, "angle_from_the_leaving_atom": 57}, {"atoms": "Sn6–Cl10", "group": "Cl", "length_ang": 2.504, "bond_order": 0.58, "charge": -0.56, "hydrogen_bonds_accepted": 0, "angle_from_the_leaving_atom": 95}, {"atoms": "Sn6–O12", "group": "OH", "length_ang": 2.071, "bond_order": 0.5, "charge": -0.89, "hydrogen_bonds_accepted": 1, "angle_from_the_leaving_atom": 82}]}, {"point": "the products' complex", "molecules": "SnH₈O₆ + SnH₄O₄Cl⁻", "free_energy_at_25_C_kJ_per_mol": {"ωB97M-V": -60.9, "PBE0-D3(BJ)": -50.7, "r²SCAN-D4": -75.8, "LC-ωPBE-D3(BJ)": -54.9, "ωB97M-V in C-PCM": -75.6}, "energy_without_thermal_terms_by_ωB97M-V_kJ_per_mol": -146.4, "centre": "Sn6", "centre's_charge": 1.85, "centre's_neighbours": [{"atoms": "Sn6–O5", "group": "OH(Sn), which leaves", "length_ang": 3.855, "bond_order": 0, "charge": -0.91, "hydrogen_bonds_accepted": 1}, {"atoms": "Sn6–O7", "group": "OH", "length_ang": 2.01, "bond_order": 0.65, "charge": -0.94, "hydrogen_bonds_accepted": 0}, {"atoms": "Sn6–O8", "group": "OH", "length_ang": 2.035, "bond_order": 0.56, "charge": -0.89, "hydrogen_bonds_accepted": 1}, {"atoms": "Sn6–O9", "group": "OH", "length_ang": 1.992, "bond_order": 0.67, "charge": -0.97, "hydrogen_bonds_accepted": 0}, {"atoms": "Sn6–Cl10", "group": "Cl", "length_ang": 2.496, "bond_order": 0.59, "charge": -0.55, "hydrogen_bonds_accepted": 0}, {"atoms": "Sn6–O12", "group": "OH", "length_ang": 2.066, "bond_order": 0.51, "charge": -0.89, "hydrogen_bonds_accepted": 1}], "imaginary_modes_counted_as_real_per_cm": ["19i"]}], "barrier": {"at_25_C_kJ_per_mol": {"ωB97M-V": 46.2, "PBE0-D3(BJ)": 41.1, "r²SCAN-D4": 46.3, "LC-ωPBE-D3(BJ)": 46.5, "ωB97M-V in C-PCM": 41.5}, "range_over_the_methods_kJ_per_mol": 5.4, "that_range_as_percent_of_ωB97M-V's_barrier": 12, "by_ωB97M-V_it_runs": "from intermediate 1 to saddle 2", "its_parts_by_ωB97M-V_kJ_per_mol": {"energy_in_a_vacuum": 42.6, "the_continuum": 2.2, "zero_point_energy": -0.5, "thermal_enthalpy": -2.1, "minus_T_times_entropy": 4.1}, "the_same_rise_by_the_structures'_B3LYP-D4_kJ_per_mol": 44.5}, "rates": [{"celsius": 25, "barrier_by_ωB97M-V_kJ_per_mol": 46.2, "log10_of_the_rate_per_second_with_1_mol_per_L_of_etchant": {"ωB97M-V": 4.7, "PBE0-D3(BJ)": 5.6, "r²SCAN-D4": 4.7, "LC-ωPBE-D3(BJ)": 4.7, "ωB97M-V in C-PCM": 5.5}}, {"celsius": 80, "barrier_by_ωB97M-V_kJ_per_mol": 47.2, "log10_of_the_rate_per_second_with_1_mol_per_L_of_etchant": {"ωB97M-V": 5.9, "PBE0-D3(BJ)": 6.7, "r²SCAN-D4": 5.9, "LC-ωPBE-D3(BJ)": 5.9, "ωB97M-V in C-PCM": 6.6}}], "net_reaction": {"about": "That bond's reaction with the neutral reagent, between separate molecules in the continuum with no explicit water, each at 1 mol/L but for water, which is pure. Against eight measured equilibria, ωB97M-V's net reactions are 28 kJ/mol (109%) too favourable for the four in which HF replaces a borate's OH, and 6 (47%) off on average for the rest.", "smiles": "Cl + [OH][Sn]([OH])([OH])[O][Sn]([OH])([OH])[OH] >> [OH][Sn]([OH])([OH])[Cl] + [OH][Sn]([OH])([OH])[OH]", "free_energy_at_25_C_kJ_per_mol": {"ωB97M-V": -66.0, "PBE0-D3(BJ)": -70.0, "r²SCAN-D4": -65.9, "LC-ωPBE-D3(BJ)": -63.0, "CCSD(T)": -60.8, "ωB97M-V in C-PCM": -59.3}, "energy_without_thermal_terms_by_ωB97M-V_kJ_per_mol": -51.1}, "other_saddles_or_held_points": {"about": "These are the structures' own B3LYP-D4 energies, with no thermal terms, above the reactants' complex. None is on the paths above.", "list": [{"between": ["the products' complex", "an intermediate with the bond whole, and a new group other than water on the metal"], "is_a_saddle": true, "energy_kJ_per_mol": 36.9, "changing_bonds_ang": ["O–Sn 2.94"]}, {"between": ["intermediate 1", "an intermediate with the bond whole, and a new group other than water on the metal"], "is_a_saddle": true, "energy_kJ_per_mol": 37.8, "changing_bonds_ang": ["O–H 1.25", "O–H 1.04", "O–H 1.18", "O–H 1.50"]}]}, "starts_in_the_search": 11237, "series": ["M(OH)₃–OM(OH)₃, in which what changes is the element M", "Sn(OH)₃ bound to a metal through O, in which what changes is the group that leaves", "Sn(OH)₃–OSn(OH)₃ with each etchant"], "structures_ang": {"the separate cluster": ["O -0.421 2.334 -2.634", "Sn 0.180 0.632 -1.827", "O -1.184 -0.805 -1.900", "O 1.748 0.266 -2.974", "O 0.705 0.895 0.064", "Sn 0.072 -0.106 1.635", "O -0.636 1.274 2.857", "O -1.339 -1.302 0.886", "O 1.493 -1.067 2.622", "H -1.204 2.687 -2.177", "H -1.347 -1.128 -0.982", "H 2.152 -0.593 -2.761", "H -0.697 0.946 3.771", "H -1.331 -2.187 1.290", "H 1.810 -1.846 2.132"], "the reactants' complex": ["O 1.238 -1.262 1.002", "Sn 1.802 -0.010 -0.740", "O 2.187 1.272 -2.252", "O 2.189 -1.690 -1.803", "O -0.269 -0.136 -1.266", "Sn -2.117 -0.114 -0.188", "O -1.322 -1.655 0.846", "O -3.805 -0.154 0.944", "O -2.950 -0.412 -1.982", "Cl 2.210 0.665 3.186", "O 1.082 1.665 0.518", "O -1.509 1.740 0.336", "O 3.602 0.252 0.142", "H 1.478 -0.798 1.848", "H 1.447 1.304 -2.878", "H 0.246 -1.464 1.040", "H -1.845 -1.874 1.634", "H -4.426 0.542 0.676", "H -3.906 -0.547 -1.883", "H 1.362 1.522 1.461", "H 0.077 1.779 0.522", "H -0.356 -0.640 -2.092", "H -2.037 2.095 1.070", "H 2.121 -2.478 -1.242", "H 3.499 0.395 1.101"], "saddle 1": ["O -1.618 -0.280 1.489", "Sn 0.495 -0.906 1.611", "O 2.491 -1.265 1.628", "O -0.233 -2.788 1.400", "O 0.498 -0.594 -0.484", "Sn -0.344 0.855 -1.821", "O 1.019 0.372 -3.210", "O -2.098 0.297 -0.957", "O -1.398 2.110 -3.026", "Cl -0.399 -2.387 -2.768", "O 0.828 1.273 1.700", "O 0.550 2.244 -0.642", "O 0.335 -0.718 3.621", "H -1.841 0.455 2.084", "H 2.844 -1.262 0.724", "H -1.907 -0.007 0.547", "H 0.915 -0.591 -3.360", "H -2.831 0.872 -1.230", "H -0.855 2.387 -3.782", "H 0.748 1.748 0.793", "H 1.702 1.497 2.063", "H 0.351 -1.446 -0.965", "H 0.145 3.122 -0.728", "H 0.500 -3.416 1.301", "H 0.102 -1.575 4.011"], "intermediate 1": ["O -1.322 1.714 -0.414", "Sn 0.737 1.288 -1.198", "O 2.577 0.684 -1.832", "O 1.443 1.421 0.738", "O 0.187 -0.725 -0.657", "Sn -0.685 -1.744 1.018", "O -1.407 -2.560 2.737", "O -1.893 -0.093 1.283", "O 0.762 -3.172 0.878", "Cl -2.273 -2.840 -0.531", "O -0.117 0.959 -3.025", "O 0.717 -0.505 2.183", "O 0.948 3.313 -1.391", "H -1.613 1.020 0.289", "H 2.544 0.418 -2.764", "H -1.384 2.589 0.003", "H -1.100 -3.475 2.830", "H -2.831 -0.338 1.273", "H 1.314 -3.011 0.097", "H -1.076 1.094 -2.980", "H 1.235 2.281 1.133", "H 0.032 -1.229 -1.473", "H 1.510 -1.005 2.437", "H 1.047 0.319 1.635", "H 0.651 3.595 -2.270"], "saddle 2": ["O -1.149 1.438 -0.312", "Sn 0.770 1.159 -1.452", "O 2.554 0.822 -2.376", "O 1.706 0.851 0.523", "O 0.398 -0.836 -1.266", "Sn -0.697 -1.999 1.522", "O -2.081 -0.618 0.954", "O -0.951 -2.751 3.364", "O 0.940 -2.688 0.607", "Cl -2.163 -3.745 0.487", "O -0.293 1.430 -3.174", "O 0.392 -0.412 2.286", "O 1.095 3.123 -1.003", "H -1.510 0.630 0.188", "H 3.013 1.662 -2.531", "H -1.118 2.174 0.320", "H -2.814 -1.032 0.469", "H -1.512 -3.543 3.341", "H 0.991 -2.113 -0.195", "H -1.213 1.662 -2.974", "H 2.018 1.680 0.921", "H -0.218 -1.134 -1.953", "H -0.171 0.212 2.771", "H 1.155 0.356 1.249", "H 0.861 3.672 -1.767"], "the products' complex": ["O -1.248 0.950 -0.769", "Sn 0.853 1.225 -1.509", "O 2.829 1.465 -1.946", "O 1.322 1.178 0.657", "O 1.046 -0.805 -1.441", "Sn -0.971 -1.889 1.660", "O -0.589 -3.027 3.273", "O -1.737 -0.004 1.615", "O -0.521 -2.594 -0.147", "Cl -3.290 -2.808 1.583", "O 0.044 1.106 -3.378", "O 0.816 -0.911 1.999", "O 0.562 3.222 -1.221", "H -1.783 0.398 -1.364", "H 3.062 2.406 -1.977", "H -1.416 0.605 0.169", "H -1.324 -3.640 3.435", "H -2.705 -0.021 1.694", "H 0.074 -1.939 -0.605", "H -0.248 1.984 -3.670", "H 0.950 1.926 1.152", "H 1.973 -1.047 -1.288", "H 1.574 -1.515 2.005", "H 1.109 0.317 1.191", "H -0.382 3.416 -1.117"]}, "run_times": ["search by a learned potential (OrbMol-v2) plus a model of solvation (25 atoms): 556 s on 32 vCPUs (Intel Xeon).", "convergence of saddles, with the descents to their ends, by B3LYP-D4 in C-PCM water, in PySCF, 4 runs (25 atoms): 782 to 899 s each on 16 vCPUs (AMD EPYC, Intel Xeon).", "relaxation of the lowest candidates by B3LYP-D4 in C-PCM water, in PySCF, 3 runs (25 atoms): 524 to 649 s each on 16 vCPUs (AMD EPYC, Intel Xeon).", "search by a learned potential (OrbMol-v2) plus a model of solvation, 5 runs (10 to 25 atoms): 110 to 1,727 s each on 16 vCPUs (AMD EPYC).", "vibrations by B3LYP-D4 in C-PCM water, in PySCF, 5 runs (25 atoms): 561 to 844 s each on 32 vCPUs (AMD EPYC, Intel Xeon).", "def2-TZVPD single points in PySCF, in four functionals in SMD water, and in ωB97M-V also in C-PCM and a vacuum, 7 runs (25 atoms): 592 to 945 s each on 8 vCPUs (AMD EPYC, Intel Xeon).", "relaxation of the lowest candidates by B3LYP-D4 in C-PCM water, in PySCF (15 atoms): 288 s on 8 vCPUs (AMD EPYC).", "vibrations by B3LYP-D4 in C-PCM water, in PySCF (15 atoms): 254 s on 16 vCPUs (AMD EPYC).", "relaxation of the lowest candidates by B3LYP-D4 in C-PCM water, in PySCF, 4 runs (2 to 10 atoms): 16 to 147 s each on 4 vCPUs (AMD EPYC, Intel Xeon).", "vibrations by B3LYP-D4 in C-PCM water, in PySCF, 4 runs (2 to 10 atoms): 7 to 149 s each on 4 vCPUs (AMD EPYC, Intel Xeon).", "search by a learned potential (OrbMol-v2) plus a model of solvation, 3 runs (2 to 9 atoms): 9 to 180 s each on 4 vCPUs (AMD EPYC).", "def2-TZVPD single points in PySCF, in four functionals in SMD water, and in ωB97M-V also in C-PCM and a vacuum, 5 runs (2 to 15 atoms): 9 to 378 s each on 4 vCPUs (AMD EPYC, Intel Xeon)."]}